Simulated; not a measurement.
{"formula": "Bi3Mn2Sb3O14", "space_group": "R-3m", "property": "surface energy and band edges", "of": {"face": "(0 0 0 1)", "terminations": ["2 Bi (out of Bi3Mn), with 4 O at 1.01 Å beneath it as cut", "BiMn (out of Bi3Mn), with 4 O at 1.01 Å beneath it as cut"]}, "method": {"name": "r²SCAN+U (U = 1.7 eV on Mn) on a slab", "program": "dft"}, "notes": ["The cut shares one plane's atoms unevenly between the two sides, and a face that ends in a whole plane can have very different values.", "The cut breaks 24.8 Bi–O (2.36 to 2.69 Å) and 6.2 Mn–O (2.17 Å) bonds per nm², for the two new faces together.", "The slab's two sides differ, so its energy and stress are their means, and any pair of numbers is in the order of the terminations.", "With a U, the d or f electrons at a face may have several states, and no other was sought.", "The slab is bare and stoichiometric. A learned potential (PET-OMat) chose its cut.", "The values leave out spin–orbit coupling.", "The remaining notes are on the crystal's structure and ground state.", "In our tests on oxides of divalent Mn or Ni, the gap in r²SCAN with a U was mostly too narrow, by up to 1.8 eV.", "With spin–orbit coupling a gap in r²SCAN+U is usually too narrow, so it needn't be nearer the real one than the gap without.", "r²SCAN+U can choose the wrong magnetic order, or give one to a crystal that really has none."], "caution": "Some of these results are doubtful; see the notes after them.", "structure": {"cell": {"a": 7.469, "c": 17.813}, "sites": [["Bi", "9d", 0.5, 0, 0.5], ["Mn", "3a", 0, 0, 0], ["Mn", "3b", 0, 0, 0.5], ["Sb", "9e", 0.5, 0, 0], ["O", "6c", 0, 0, 0.1132], ["O", "18h", 0.1329, 0.8671, 0.6841], ["O", "18h", 0.148, 0.852, 0.4422]], "relaxed_in": "r²SCAN+U (U = 1.7 eV on Mn)", "starting_structure": "a calculated one from the Materials Project", "slab": {"atoms": 66, "thickness_A": 17.8, "surface_cell": {"a": 7.47, "b": 7.47, "gamma": 120.0}}}, "values": {"mean_surface_energy_J_per_m2": null, "ionisation_energy_eV": null, "electron_affinity_eV": null}, "ground_state": {"method": "r²SCAN+U", "program": "dft", "energy_above_hull_meV_per_atom": 0, "magnetic_order": "ferrimagnetic"}, "notes_on_the_results": {"notes": ["As cut, the slab has an electric field inside, from a polar cut or from charge that passes between its sides, and it wasn't relaxed. Another termination of this face needn't have one. Such a field tilts a slab's levels, and makes its energy depend on its thickness. So its figures are unreliable, and none is given as a value."], "on_the_method": {"known_error": "None applies, since it gives no value."}}, "run_times": {"this_property": ["The learned potential PET-OMat, first guess at the structure, which DFT may not use (22 atoms): 8 s on 4 vCPUs (AMD EPYC).", "The learned potential PET-OMat, screening and relaxations of candidate slabs, 5 runs: from 3.9 min (at most 200 atoms, 4 faces) to 7.6 min (at most 96 atoms, 8 faces) on 16 vCPUs, summing to 27 min.", "r²SCAN+U single point, 24 runs (spin-polarised): from 23 s (44 atoms, 9 k-points, cell with vacuum) to 22 min (132 atoms, 40 k-points, cell with vacuum) on 16 vCPUs, summing to 93 min.", "r²SCAN+U single point, 4 runs (22 atoms, spin-polarised): from 43 s (36 k-points) to 62 s (42 k-points) on 4 vCPUs (Intel Xeon), summing to 3.3 min.", "r²SCAN+U relaxation in a fixed cell, 7 runs (spin-polarised, cell with vacuum): from 50 s (44 atoms, 9 k-points, 8 steps) to 19 min (132 atoms, 15 k-points, 5 steps) on 16 vCPUs, summing to 48 min.", "r²SCAN+U single point with band energies, 3 runs (spin-polarised, cell with vacuum): from 93 s (66 atoms, 16 k-points, bands at 16 k-points) to 33 min (132 atoms, 40 k-points, bands at 14 k-points) on 16 vCPUs, summing to 38 min.", "r²SCAN+U single point with band energies (22 atoms, 3×3×3 k-mesh, bands at 1 k-point, spin-polarised): 26 s on 4 vCPUs (Intel Xeon).", "HSE06 single point with band energies (22 atoms, 3×3×3 k-mesh, bands at 1 k-point, spin-polarised): 28 s on 16 vCPUs (AMD EPYC).", "HSE06 single point, 3 runs (spin-polarised, cell with vacuum): from 2.9 min (44 atoms, 9 k-points) to 30 min (88 atoms, 6 k-points) on 16 vCPUs, summing to 37 min.", "Together these used 65 vCPU-hours.", "These runs were for 6 cuts of its faces together."]}}